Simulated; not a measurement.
{"property": "capture of carriers at a defect's level", "host": "α-Al₂O₃", "formula": "Al2O3", "space_group": "R-3c", "defect": "Zn on a site of Al next to a vacancy of O", "symbol": "Zn_Al–v_O", "level": "(0/-1)", "series": ["Capture at the levels of Zn_Al–v_O in α-Al₂O₃", "Capture at the (0/-1) level of Zn_Al in α-Al₂O₃, alone and with a neighbouring defect", "Capture at the (0/-1) level of v_O in α-Al₂O₃, alone and with a neighbouring defect"], "method": "Every value is calculated by DFT, and not measured, in our plane-wave PAW DFT code. Each is under its method's name: the screened hybrid HSE06; DD-r²SCAN, which is r²SCAN with a share of 1/ε∞ = 0.322 of unscreened exact exchange; the middle-range hybrid HISS; or plain r²SCAN, whose gap is too narrow. The cell has 190 sites, on r²SCAN's lattice, with one mean-value k-point and smooth cutoffs centred on 510 eV (HSE06 and HISS) and 540 eV (DD-r²SCAN and r²SCAN). Each charge's start came from a search of many sites, shapes and spins in r²SCAN and HSE06, on an earlier build. HSE06 relaxed those starts. To find two states that a downhill path joins, one charge's structure is then given the other charge and relaxed. Each method relaxed both states at those spins, and followed each along the line through the minima, with closed shells kept unpolarised. Lower electronic states were searched for at both minima's structures, and not at the other points. The points take a looser SCF tolerance than the default, which moved a test's energy by under 0.2 meV. Where the carrier leaves its orbital on the defect, the difference of the two curves is extended as a straight line. Levels have Kumagai and Oba's correction (Phys. Rev. B 89, 195205), and count from that method's own band edges. The ions beyond the cell are added, as a second vibration that a point charge displaces, to the relaxation energies, Huang–Rhys factors, light, barriers and cross-sections. Cross-sections follow Alkauskas, Yan and Van de Walle (Phys. Rev. B 90, 075202), on each method's anharmonic curves. All take HSE06's electron–phonon coupling with the bands within 26 meV of the edge, uncorrected for the cell's charge, and a point charge's Sommerfeld factor at HSE06's harmonic mean mass. That analysis is by our own code. There is no spin–orbit coupling, dispersion term, vibrational entropy or narrowing of the gap by vibrations.", "lab_check": {"result": "This kind missed most of the marks that were set before it was compared with measurements. Only its levels passed. The figures are HSE06's, mostly for Si, Ge and GaN, and no gate oxide or silicon nitride was checked.", "levels": "Passed in HSE06 and DD-r²SCAN, and missed in the other two. 55 of 57 were found, and missed by 0.13 eV on average (10% of the gap), and by up to 0.67. DD-r²SCAN's missed by 0.13, HISS's by 0.18 and r²SCAN's by 0.28. Differences within a host missed by 0.14 eV, which is 90% of their mean size, though those over 0.2 eV had the right sign in 93% of pairs. The only three in oxides (Ga₂O₃ and ZnO) were all about 0.4 eV too shallow (34 to 71% of their depth). HSE06's gaps of GaN and AlN are 8% too narrow, and the other hybrids' 5 to 16% too wide. Oxides' gaps may be further off.", "relaxation_energies": "Missed. 20 were too large by 0.17 eV on average (53% of the measured mean), as an offset and not a factor, and the other hybrids' were larger still. In GaN about 0.07 eV of that comes from how the measured ones are defined. Changes within a host were good to 28%, and those over 0.1 eV had the right sign in 96% of pairs. Ten phonon energies were 37% too low, largely as they leave out the ions beyond the cell.", "light": "Missed. All 16 energies were too low, by 0.45 eV on average (17%; DD-r²SCAN's missed by 12% and HISS's by 11%) and by up to 1.3 in ZnO, though changes over 0.2 eV within a host all had the right sign. Ten widths in GaN were within 11% on average, but their order was unreliable.", "cross_sections": "Missed badly. 30 of 44 got a value. The 16 that release under three times their relaxation energy were off by a median factor of 10, and by up to 10⁵. The other 14 were off by a median factor of about 6,000, and by up to 10¹⁰ or more, nearly all too low, as were all 7 at attractive centres.", "barriers": "Missed. The cross-sections' own had a value for only 11, which missed by 0.02 eV on average, or as much as their size. Of the 16 classical barriers on the curves, 8 were under 0.1 eV, and the rest were 0.12 to 2.3 eV. So a high barrier or a small cross-section here doesn't show that the real capture is slow."}, "known_error": "A random sample, of 69 levels of 25 defects, was repeated in HSE06 in a cell about twice as large, at one k-point. In gaps over 2 eV the levels moved by 0.3% of the gap on average, the relaxation energies by 1.5% of their mean and the barriers by 5% of theirs. In narrower gaps those were 1.3%, 7% and 27%, the last mostly in a few cases. Cross-sections typically moved under twofold, but at worst by over 10⁵ (in Ge). By the later, fuller set of those repeats, about one in nine distances between the minima, and one in seven Huang–Rhys factors, moved by 10% or more. Searching 26 crossings in all coordinates changed their barriers by about 20% of their mean, and lowered 5 by over 0.1 eV. In a small cell, VASP's HSE06 repeated 172 sums of the two relaxation energies to 0.3% of their mean in the wider gaps, and to 0.5% in the narrower. In one more it ended in another electronic state, and was 55% higher. A barrier that rests on an extended curve is rough. Searching 61 defects again, with three times the random moves, found a lower state at 7 of their 183 stable charges (4%).", "definitions": "Q is the mass-weighted distance along the straight line from the higher charge's minimum (x = 0) to the lower's (x = 1). A charge's relaxation energy is its energy at the other's structure above its own minimum. Its phonon energy is from the cell's curvature along Q about that minimum, and its Huang–Rhys factor counts the phonons in its relaxation. A barrier on the curves is the least classical energy at which the two states meet, with the carrier at its band's edge. Tunnelling or a crossing off the line can make a real activation energy far lower, and a repulsive centre's field adds to it. Marcus's is (released − λ)²/4λ, for the mean relaxation energy λ, where the two are within twofold. A capture is inverted if it releases more than the final charge's relaxation energy. Light's energies are vertical ones, between the level and that band's edge. They're given where they lie in the gap and both charges keep the carrier on the defect, and don't show that it glows. A width is at half height, for a Gaussian. It takes one vibration along the line for all those in the cell, and so is narrower than they would give wherever soft and stiff ones both take part. A cross-section is for direct capture by many phonons alone, into one final structure, and is the coefficient over √(3kT/m), with the density-of-states mass. It leaves out capture through excited or hydrogen-like states, other vibrations, Auger capture and light, so a real one can be far larger. The carrier is taken to be in its band, though many oxides trap holes by themselves. A host's atom between the sites, with an empty site beside it, has sometimes just swung aside by about 1 Å, with its bonds whole. A small v is a vacancy.", "band_gap_eV": {"HSE06": 8.11, "DD-r²SCAN": 10.15, "HISS": 9.45, "r²SCAN": 7.15}, "level_above_valence_band_eV": {"HSE06": 3.98, "DD-r²SCAN": 5.2, "HISS": 4.71, "r²SCAN": 3.18}, "distance_between_the_minima_u½Å": {"HSE06": 3.43, "DD-r²SCAN": 3.58, "HISS": 3.52, "r²SCAN": 3.45}, "longest_move_of_an_atom_Å": {"HSE06": 0.39, "DD-r²SCAN": 0.41, "HISS": 0.4, "r²SCAN": 0.4}, "part_of_each_relaxation_energy_from_ions_beyond_the_cell_eV": 0.39, "states": [{"charge": 0, "net_spin_μB": 1, "structure_in_HSE06": "One Zn lies on a 6-fold site of Al, with 5 O at 1.96 to 2.33 Å. A 4-fold site of O is empty, 1.61 Å from the Zn.", "relaxation_energy_eV": {"HSE06": 1.61, "DD-r²SCAN": 1.73, "HISS": 1.74, "r²SCAN": 1.56}, "phonon_energy_meV": {"HSE06": 29, "DD-r²SCAN": 29, "HISS": 30, "r²SCAN": 28}, "Huang_Rhys_factor": {"HSE06": 45.0, "DD-r²SCAN": 49.0, "HISS": 49.0, "r²SCAN": 44.0}}, {"charge": -1, "net_spin_μB": 0, "structure_in_HSE06": "One Zn lies 0.68 Å from a 6-fold site of Al, with 4 O at 2.02 to 2.34 Å and 1 Al at 2.60 Å. A 4-fold site of O is empty, 1.24 Å from the Zn.", "relaxation_energy_eV": {"HSE06": 1.72, "DD-r²SCAN": 1.8, "HISS": 1.82, "r²SCAN": 1.69}, "phonon_energy_meV": {"HSE06": 33, "DD-r²SCAN": 32, "HISS": 33, "r²SCAN": 32}, "Huang_Rhys_factor": {"HSE06": 44.0, "DD-r²SCAN": 47.0, "HISS": 47.0, "r²SCAN": 44.0}}], "electron_capture": {"reaction": "Zn_Al–v_O(0) + e⁻ → Zn_Al–v_O(-1)", "centre": "neutral", "energy_released_eV": {"HSE06": 4.14, "DD-r²SCAN": 4.95, "HISS": 4.74, "r²SCAN": 3.97}, "Marcus's_barrier_eV": {"HSE06": 0.92, "DD-r²SCAN": 1.44, "HISS": 1.22, "r²SCAN": 0.85}, "emitted_light_eV": {"HSE06": 2.42, "DD-r²SCAN": 3.15, "HISS": 2.91, "r²SCAN": 2.28}, "its_width_at_0_K_eV": {"HSE06": 0.67, "DD-r²SCAN": 0.68, "HISS": 0.68, "r²SCAN": 0.66}, "absorbed_light_that_frees_the_carrier_eV": {"HSE06": 5.75, "DD-r²SCAN": 6.68, "HISS": 6.48, "r²SCAN": 5.53}, "direct_multiphonon_cross_section_at_300_K_cm²": {"HSE06": 5e-22, "DD-r²SCAN": "under 1e-24", "HISS": "under 1e-24", "r²SCAN": 3e-21}, "in_HSE06": {"coupling_eV_per_u½Å": 0.076, "coupling_taken_at": "Zn_Al–v_O(-1)", "Sommerfeld_factor_at_300_K": 1.0, "coefficient_at_300_K_cm³_per_s": 9.3e-15, "cross_section_cm²": {"150 K": 4.2e-23, "450 K": 6.2e-21}, "its_activation_energy_near_300_K_eV": 0.14}}, "hole_capture": {"reaction": "Zn_Al–v_O(-1) + h⁺ → Zn_Al–v_O(0)", "centre": "attractive", "energy_released_eV": {"HSE06": 3.98, "DD-r²SCAN": 5.2, "HISS": 4.71, "r²SCAN": 3.18}, "Marcus's_barrier_eV": {"HSE06": 0.8, "DD-r²SCAN": 1.67, "HISS": 1.2, "r²SCAN": 0.37}, "emitted_light_eV": {"HSE06": 2.37, "DD-r²SCAN": 3.47, "HISS": 2.97, "r²SCAN": 1.62}, "its_width_at_0_K_eV": {"HSE06": 0.65, "DD-r²SCAN": 0.67, "HISS": 0.67, "r²SCAN": 0.63}, "absorbed_light_that_frees_the_carrier_eV": {"HSE06": 5.7, "DD-r²SCAN": 6.99, "HISS": 6.53, "r²SCAN": 4.87}, "doubts_on_the_cross_section": "An attractive centre often captures much faster through its hydrogen-like states.", "direct_multiphonon_cross_section_at_300_K_cm²": {"HSE06": 2.7e-22, "DD-r²SCAN": "under 1e-24", "HISS": "under 1e-24", "r²SCAN": 2.2e-18}, "in_HSE06": {"coupling_eV_per_u½Å": 0.014, "coupling_taken_at": "Zn_Al–v_O(0)", "Sommerfeld_factor_at_300_K": 15.0, "coefficient_at_300_K_cm³_per_s": 2.1e-15, "cross_section_cm²": {"150 K": 6.1e-23, "450 K": 1.9e-21}, "its_activation_energy_near_300_K_eV": 0.1}}, "agreement_between_methods": {"the_level_lies": {"in the gap's lower half": "HSE06, HISS and r²SCAN", "in the gap's upper half": "DD-r²SCAN"}, "the_lower_barrier_on_the_curves_is": {"the electron's": "HSE06, DD-r²SCAN and HISS", "the hole's": "r²SCAN"}, "the_electron's_capture_is": {"inverted": "HSE06, DD-r²SCAN, HISS and r²SCAN"}, "the_hole's_capture_is": {"inverted": "HSE06, DD-r²SCAN, HISS and r²SCAN"}, "range_of_λ_among_the_hybrids_as_percent_of_its_mean": 7}, "atoms_in_HSE06": {"orbital_that_takes_the_carrier": "By Löwdin's projections at x = 0.5 and one k-point, which can make like atoms differ, it has 22% on Al1 (mostly p), 16% on Zn1 (mostly s), 12% on Al2 (mostly p) and 11% on Al3 (mostly p), and 1% on the half of the atoms that is furthest from the defect.", "bonds_and_near_distances_that_change_most_Å_from_0_to_-1": ["Al1–Zn1 3.092 → 2.637", "Al2–Zn1 3.330 → 2.894", "O5–Zn1 2.331 → 2.764", "Al3–Zn1 2.791 → 2.604", "O4–Zn1 2.164 → 2.343", "O3–Zn1 2.146 → 2.319", "Al1–O6 1.871 → 1.971", "O1–Zn1 1.962 → 2.048", "O2–Zn1 1.963 → 2.020"], "shortest_distances_between_a_vacancy's_neighbours_Å": ["Al–Zn 2.79 → 2.60 (2.79 in the perfect crystal)", "Al–Al 2.81 → 2.71 (2.65 in the perfect crystal)", "Al–Zn 3.09 → 2.64 (3.22 in the perfect crystal)", "Al–Al 2.95 → 2.79 (2.79 in the perfect crystal)", "Al–Zn 3.33 → 2.89 (3.50 in the perfect crystal)", "Al–Al 3.75 → 3.57 (3.50 in the perfect crystal)"], "columns": "atom | place at x = 0, in Å from the defect's middle | move to x = 1, in Å | moments at x = 0 and 1, in μB | Bader charges likewise", "nearest_atoms": ["Zn1 | 0.42 -0.61 0.31 | -0.14 0.25 -0.27 | 0.23 0.00 | 0.94 0.13", "O1 | -0.27 -2.33 -0.34 | 0.01 0.03 0.00 | 0.02 0.00 | -1.63 -1.65", "O2 | 2.27 -0.62 -0.35 | -0.02 0.00 0.00 | 0.02 0.00 | -1.63 -1.65", "Al1 | 0.57 2.07 -1.22 | -0.07 -0.09 0.07 | 0.18 0.00 | 2.40 2.46", "Al3 | -1.96 0.60 1.12 | 0.06 -0.01 -0.04 | 0.09 0.00 | 2.55 2.55", "O6 | 1.23 3.27 -2.49 | 0.00 -0.03 0.02 | 0.00 0.00 | -1.73 -1.73"]}, "curves_in_HSE06": {"columns": "x | Q in u½Å | the cell's energy in eV above its own minimum, of Zn_Al–v_O(0) | of Zn_Al–v_O(-1). Brackets mark a point that the curve leaves out, as one charge's electrons are changing their state there or before it, and a dash one that wasn't obtained.", "points": ["-1.36 | -4.66 | 2.671 | (6.753)", "-1.04 | -3.57 | 1.439 | 5.063", "-0.70 | -2.40 | 0.615 | 3.583", "-0.34 | -1.17 | 0.142 | 2.302", "0.00 | 0.00 | 0.000 | 1.324", "0.25 | 0.86 | 0.075 | 0.766", "0.50 | 1.72 | 0.300 | 0.351", "0.75 | 2.58 | 0.680 | 0.091", "1.00 | 3.43 | 1.218 | 0.000", "1.31 | 4.51 | 2.130 | 0.154", "1.61 | 5.54 | 3.258 | 0.618", "1.91 | 6.55 | 4.615 | 1.423", "2.20 | 7.55 | (6.163) | 2.632"]}, "host_crystal": {"primitive_cell_Å": ["-4.7596 0.0000 0.0000", "2.3798 -4.1219 0.0000", "-2.3798 1.3740 4.3321"], "supercell_matrix": [[-2, -3, -1], [0, 2, -1], [3, 0, -1]], "nearest_image_Å": 12.7, "means_over_directions_in_r²SCAN": {"optical_permittivity": 3.1, "static_permittivity": 10.1, "mean_longitudinal_optical_phonon_meV": 108}, "masses_of_one_band_and_valley_in_HSE06": {"electron": {"density_of_states": 0.38, "harmonic_mean": 0.38}, "hole": {"density_of_states": 2.1, "harmonic_mean": 0.9}}}, "run_times": ["HSE06 relaxation and search for lower electronic states in our DFT code, 3 runs (189 atoms): 22 to 28 s each on one H100.", "HSE06 in our DFT code: both charges' relaxations, the points of both curves, and the searches for lower electronic states (189 atoms): 152 s on one H100.", "HSE06 relaxation of the perfect supercell, and band edges in the primitive cell, in our DFT code (190 atoms): 22 s on one H200.", "HSE06 electron–phonon couplings with the band edges in our DFT code (189 atoms): 106 s on one H100.", "DD-r²SCAN in our DFT code: both charges' relaxations, the points of both curves, and the searches for lower electronic states (189 atoms): 182 s on one H100.", "DD-r²SCAN relaxation of the perfect supercell, and band edges in the primitive cell, in our DFT code (190 atoms): 14 s on one H200.", "HISS in our DFT code: both charges' relaxations, the points of both curves, and the searches for lower electronic states (189 atoms): 173 s on one H100.", "HISS relaxation of the perfect supercell, and band edges in the primitive cell, in our DFT code (190 atoms): 28 s on one H200.", "r²SCAN in our DFT code: both charges' relaxations, the points of both curves, and the searches for lower electronic states (189 atoms): 552 s on 32 vCPUs (Intel Xeon 6975P-C).", "r²SCAN relaxation of the perfect supercell, and band edges in the primitive cell, in our DFT code (190 atoms): 12 s on 32 vCPUs (AMD EPYC)."]}